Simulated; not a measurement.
{"formula": "AgCd2GaS4", "space_group": "Pmn2_1", "property": "spontaneous polarisation and its reversal", "method": {"name": "r²SCAN, by the Berry phase along a path from a relaxed non-polar structure, at 0 K", "program": "The DFT code, with our own scripts for that structure, the path, the branch and the barrier", "known_error": "In our tests on 22 ferroelectric phases, the polarisation at 0 K was typically 28% from the one measured at finite temperature and usually too high, by half or more in all five with barriers under 5 meV per atom. At worst it was 6.6 times the measured one in SrBi₂Ta₂O₉ and 3.5 times in Sn₂P₂S₆, or 1.9 and 2.3 times other published values, which we took up only after seeing those misses. No measurement tests the barrier or the field."}, "notes": ["The polarisation is the change from the reference, a non-polar structure halfway to the reversed crystal, on the one branch that the Berry phase follows over 7 points of a path from there to the crystal, which are interpolated and not relaxed. It is the charge that this route carries, and one that moves other atoms, or turns whole molecules, can give another size or the opposite sign.", "The reference was relaxed with its symmetry held, and is given with its own axes, origin and order of sites.", "The shifts of the crystal's sites run from the reference to the crystal, and are measured from the mean of the S atoms.", "The reference is the top of the path. Another route could be easier.", "The ideal field comes from the path's steepest slope of the energy against the polarisation, with the whole crystal turning over at once. Real crystals switch at far lower fields, by moving the walls between domains, if they don't break down first.", "The remaining notes are on the crystal's structure and ground state.", "r²SCAN puts Cu's and Ag's filled d levels too high, so such a compound's gap is typically 0.6 to 1.1 eV too narrow, and can close."], "values": {"spontaneous_polarisation_μC_per_cm2": 56.3, "switching_barrier_upper_bound_meV_per_atom": 145, "polar_well_depth_upper_bound_meV_per_atom": 145, "ideal_switching_field_upper_bound_MV_per_cm": 33.2, "its_components_along_the_axes_μC_per_cm2": {"c": -56.3}, "quanta_between_branches_μC_per_cm2": {"c": 28.3}, "shifts_along_the_polarisation_Å": {"Ag": 0.82, "Cd": 0.85, "Ga": 0.82, "S1": 0.06, "S2": -0.21, "S3": 0.07}, "reference_band_gap_eV": 0.79, "reference_energy_above_the_crystal_meV_per_atom": 145, "reference_structure": {"space_group": "Pmmn", "origin_choice": 2, "cell": {"a": 5.719, "b": 8.752, "c": 7.265}, "sites": [["Ag", "2a", 0.25, 0.25, 0.1626], ["Cd", "4e", 0.25, 0.5084, 0.6722], ["Ga", "2b", 0.25, 0.75, 0.1784], ["S", "2a", 0.25, 0.25, 0.8136], ["S", "2b", 0.25, 0.75, 0.8646], ["S", "4e", 0.25, 0.5196, 0.321]]}}, "structure": {"cell": {"a": 8.179, "b": 6.925, "c": 6.632}, "sites": [["Ag", "2a", 0, 0.1595, 0], ["Cd", "4b", 0.2471, 0.324, 0.496], ["Ga", "2a", 0, 0.8227, 0.4998], ["S", "2a", 0, 0.1338, 0.6144], ["S", "2a", 0, 0.8198, 0.1556], ["S", "4b", 0.2325, 0.675, 0.6125]], "relaxed_in": "r²SCAN", "starting_structure": "a measured one from the Crystallography Open Database"}, "ground_state": {"method": "r²SCAN", "program": "dft", "energy_above_hull_meV_per_atom": 0, "magnetic_order": "none"}, "notes_on_the_results": {"notes": ["The path has a gap at every point that was calculated."]}, "run_times": {"this_property": ["r²SCAN relaxation, 2 runs (16 atoms): 33 s (60 k-points, 4 steps) and 82 s (36 k-points, 15 steps) on 16 vCPUs (Intel Xeon).", "r²SCAN single point (16 atoms, 120 k-points): 18 s on 4 vCPUs (AMD EPYC).", "r²SCAN single point with band energies (16 atoms, 72 k-points, bands at 94 k-points): 27 s on 16 vCPUs (AMD EPYC).", "r²SCAN single point with band energies (16 atoms, 72 k-points, bands at 16 k-points): 15 s on 4 vCPUs (AMD EPYC).", "r²SCAN single point with Berry-phase polarisation, 7 runs (16 atoms, 120 k-points): 72 s to 2.8 min each on 4 vCPUs (AMD EPYC), summing to 12 min.", "Together these used 90 vCPU-minutes."]}}